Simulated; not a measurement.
{"formula": "MnAl2I2Br6", "space_group": "C2/m", "property": "altermagnetism and spin splitting", "method": {"name": "r²SCAN+U+rVV10 (U = 1.7 eV on Mn)", "program": "dft", "known_error": "Its classing of a given order agreed with a second analysis for all 137 antiferromagnets in our tests, so it is as sure as the calculated order and structure."}, "notes": ["These values belong to the calculated collinear order, which may well not be the real one, and another order would have others.", "The values leave out spin–orbit coupling.", "The remaining notes are on the crystal's structure and ground state.", "In our tests on five chlorides and bromides, the gap in r²SCAN with a U was up to 1.5 eV too narrow.", "With spin–orbit coupling a gap in r²SCAN+U+rVV10 is usually too narrow, so it needn't be nearer the real one than the gap without.", "r²SCAN+U+rVV10 can choose the wrong magnetic order, or give one to a crystal that really has none."], "caution": "The crystal's structure or ground state is in some doubt; see the notes after the results.", "values": {"is_altermagnet": false, "largest_spin_moment_within_a_sphere_μB": 4.57}, "structure": {"cell": {"a": 12.808, "b": 9.107, "c": 6.289, "beta": 93.19}, "sites": [["Mn", "2a", 0, 0, 0], ["Al", "4i", 0.1889, 0, 0.63], ["I", "4i", 0.3767, 0, 0.7505], ["Br", "4i", 0.1801, 0, 0.2591], ["Br", "8j", 0.0949, 0.1986, 0.7595]], "relaxed_in": "r²SCAN+U+rVV10 (U = 1.7 eV on Mn)", "starting_structure": "a calculated one from the Open Quantum Materials Database"}, "ground_state": {"method": "r²SCAN+U+rVV10", "program": "dft", "energy_above_hull_meV_per_atom": 9, "magnetic_order": "antiferromagnetic", "kind_of_order_is_decided_in_this_method": false}, "notes_on_the_results": {"notes": ["In the calculated order, spins are opposed in all of the Mn–Mn pairs at 6.29 Å and in all at 7.86 Å. The real crystal's pattern can be another.", "It isn't an altermagnet, since a translation takes one spin's atoms to the other's, which makes the two spins' bands the same at every k-point. None of the orders that were searched is one.", "The remaining notes are on the crystal's structure and ground state.", "The magnetic order is undecided, since the lowest states are too close to rank with confidence.", "The gap depends on the order: in r²SCAN+U+rVV10 and on the same k-points, another state, with a net moment of 5.0 μB per formula unit, has a gap that is 0.16 eV narrower."]}}